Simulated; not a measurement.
{"material": "amorphous Si₅₉P₂₁Al₂₀ oxide", "family": "silicate glasses and oxynitrides", "design": {"base": "Si", "second": "Al", "second_percent": 20, "third": "P", "third_percent": 21, "fourth": null, "fourth_percent": 0, "nitrogen": 0}, "nominal_atomic_percent": {"Al": 6.66, "O": 66.72, "P": 6.99, "Si": 19.63}, "method": "One cell of this glass, which learned potentials quenched from the melt and DFT then relaxed. One cell's values scatter about the glass's. Springs kept the hot anions from pairing. So fast a quench leaves more disorder than a real glass has, and the composition may really crystallise or unmix. VASP then calculated the cells in r²SCAN+rVV10 at one k-point, without spin. A cell counts as relaxed if no force is over 0.15 eV/Å. A learned potential proposes how the ions follow a strain or a field, and directions in which it slides are pinned. That can leave one cell's modulus a fifth too high. The moduli are Voigt's averages, an upper bound. Neighbours are counted within 1.32 times the cation's usual distance to its three nearest anions, and their means are over the cations. The mean bond length averages each kind of bond's median. The formation energy is from the elements' crystals and molecules, whose runs had their own cutoff and k-meshes, with no correction. The electrons' responses are plain r²SCAN's. The spectrum is of independent electrons on a finer mesh, with the empty bands raised by HSE06's shift. Tauc's line is fitted where α is 30,000 to 200,000 per cm, and no gap is given where it ends well below the cells' lowest transitions. The index is at 633 nm, from ε∞ in a finite field, with that spectrum's dispersion.", "check_against_measurements": {"summary": "Against measurements on dense films and bulk glasses of oxides and oxynitrides, this method's mean error, and its root-mean-square error in a change, were: density 1% low and 5% (45 cases); Young's modulus 18% low and 21% (29 cases); index 1% high and 3% (34 cases); dielectric constant κ 3% low and 37% (76 cases); Tauc gap 13% low and 23% (31 cases, and 1 with no value). Over amorphous materials of all sorts, they were 1% high and 2% for 50 bond lengths, and 1% high and 13% for 53 coordination numbers. No formation energy or thermal conductivity was compared.", "properties": {"density": {"bar": "met", "least_change_taken_as_resolved": "12%"}, "Young's modulus": {"bar": "missed, with an error in a change of 21% (23% among films), against a bar of 11% and 64% for predicting no change", "least_change_taken_as_resolved": "26%"}, "refractive index": {"bar": "missed, with an error in a change of 4.1% among films, against a bar of 3.5% and 19% for predicting no change", "least_change_taken_as_resolved": "7%"}, "dielectric constant κ": {"bar": "missed, with an error in a change of 37% (45% among films), against a bar of 15% and 90% for predicting no change", "least_change_taken_as_resolved": "45%"}, "Tauc gap": {"bar": "missed, with an error in a change of 23%, against a bar of 9% and 39% for predicting no change", "least_change_taken_as_resolved": "26%"}, "mean bond length": {"bar": "missed, with an error in a change of 2.7% among films, against a bar of 2% and 22% for predicting no change", "least_change_taken_as_resolved": "4%"}, "mean coordination number": {"bar": "missed, with an error in a change of 13% (15% among films), against a bar of 10% and 69% for predicting no change", "least_change_taken_as_resolved": "17%"}}}, "atoms_in_the_cell": {"Al": 6, "O": 69, "P": 8, "Si": 20}, "density_g_per_cm3": 2.245, "youngs_modulus_gpa": 68.421, "mean_coordination": 4.059, "mean_bond_length_angstrom": 1.623, "formation_energy_ev_per_atom": -2.853, "bulk_modulus_gpa": 37.445, "shear_modulus_gpa": 28.617, "failures": [], "structure_from_the_learned_potential": {"cubic_cell_side_angstrom": 11.539, "positions_angstrom": {"Al": [[2.108, 4.91, 1.765], [7.544, 6.74, 1.291], [10.93, 10.102, 2.774], [2.524, 6.426, 4.911], [3.324, 11.435, 5.069], [1.099, 9.456, 9.801]], "O": [[8.599, 7.579, 5.374], [8.308, 9.696, 6.733], [9.572, 0.001, 8.012], [1.08, 6.283, 1.357], [4.95, 0.287, 9.131], [2.809, 10.008, 4.189], [2.659, 7.648, 6.312], [6.452, 1.912, 4.911], [0.086, 10.793, 10.612], [10.402, 6.798, 3.78], [3.573, 5.017, 0.849], [2.708, 9.937, 10.861], [4.161, 11.538, 6.57], [7.733, 1.88, 0.854], [1.465, 3.328, 1.507], [11.431, 0.128, 6.247], [6.821, 7.559, 7.3], [1.896, 0.878, 4.963], [1.457, 5.76, 10.409], [11.245, 2.089, 4.713], [0.452, 10.174, 8.29], [4.088, 5.6, 5.27], [8.83, 2.648, 3.939], [10.847, 4.042, 0.179], [9.628, 9.249, 3.451], [0.89, 5.927, 5.196], [4.294, 2.997, 4.384], [5.779, 3.669, 0.539], [3.195, 9.444, 1.811], [2.321, 5.817, 7.975], [9.644, 5.955, 10.247], [5.384, 1.034, 0.119], [8.165, 3.136, 6.418], [2.702, 7.628, 3.542], [0.293, 1.329, 8.538], [1.352, 2.813, 6.719], [5.224, 9.584, 7.816], [8.809, 5.102, 7.98], [5.279, 4.812, 2.883], [6.637, 10.405, 10.624], [0.531, 8.186, 10.908], [9.295, 7.648, 8.054], [8.6, 0.62, 5.645], [5.794, 2.028, 2.552], [6.084, 8.095, 9.778], [11.314, 5.999, 8.282], [9.644, 0.79, 10.936], [7.32, 1.271, 9.907], [4.547, 0.554, 3.991], [10.015, 4.942, 5.696], [5.936, 6.297, 0.844], [4.334, 7.135, 8.128], [10.479, 3.094, 7.568], [2.647, 4.94, 3.439], [2.178, 8.252, 8.752], [10.603, 11.035, 1.311], [2.97, 7.572, 0.109], [8.756, 3.401, 10.512], [4.949, 9.092, 0.258], [0.881, 3.706, 9.016], [11.004, 4.339, 3.474], [8.568, 5.37, 0.905], [7.412, 8.374, 0.324], [6.805, 0.119, 7.394], [10.578, 2.253, 2.082], [11.482, 11.373, 3.819], [0.339, 1.446, 0.132], [0.906, 9.179, 2.689], [7.938, 7.313, 2.847]], "P": [[2.34, 9.022, 3.137], [0.446, 2.739, 7.855], [5.245, 1.88, 3.962], [10.964, 0.194, 0.014], [6.323, 8.944, 11.029], [3.366, 9.018, 0.307], [0.396, 0.728, 4.93], [2.806, 7.298, 7.769]], "Si": [[10.39, 2.87, 3.54], [5.1, 5.009, 1.245], [9.382, 4.094, 6.879], [8.433, 1.886, 10.923], [8.294, 8.094, 6.84], [0.076, 2.857, 0.969], [11.211, 11.477, 7.869], [1.089, 5.333, 8.932], [6.024, 0.396, 10.314], [11.034, 5.557, 4.568], [5.261, 11.189, 7.651], [1.358, 6.957, 11.49], [8.051, 2.074, 5.22], [8.332, 11.267, 6.984], [5.619, 8.096, 8.184], [9.109, 7.768, 3.819], [9.425, 4.711, 11.287], [6.152, 2.2, 0.983], [9.757, 6.225, 8.67], [4.135, 4.638, 4.009]]}}, "structure_relaxed_by_dft": {"cubic_cell_side_angstrom": 11.535, "positions_angstrom": {"Al": [[2.102, 4.914, 1.775], [7.53, 6.745, 1.277], [10.929, 10.106, 2.773], [2.52, 6.437, 4.905], [3.316, 11.443, 5.06], [1.101, 9.452, 9.799]], "O": [[8.601, 7.588, 5.368], [8.306, 9.694, 6.758], [9.566, 0.016, 8.022], [1.065, 6.274, 1.365], [4.941, 0.302, 9.129], [2.819, 10.01, 4.182], [2.634, 7.648, 6.313], [6.456, 1.885, 4.907], [0.087, 10.794, 10.602], [10.381, 6.777, 3.765], [3.559, 5.021, 0.848], [2.696, 9.93, 10.866], [4.15, 11.534, 6.563], [7.741, 1.891, 0.861], [1.47, 3.33, 1.511], [11.436, 0.146, 6.263], [6.822, 7.559, 7.296], [1.878, 0.872, 4.933], [1.448, 5.757, 10.411], [11.224, 2.084, 4.72], [0.451, 10.162, 8.29], [4.095, 5.631, 5.264], [8.819, 2.642, 3.927], [10.845, 4.036, 0.18], [9.625, 9.236, 3.431], [0.886, 5.93, 5.186], [4.333, 3.024, 4.401], [5.768, 3.664, 0.533], [3.199, 9.435, 1.81], [2.326, 5.819, 7.976], [9.653, 5.951, 10.242], [5.396, 1.02, 0.138], [8.179, 3.104, 6.42], [2.693, 7.634, 3.536], [0.298, 1.327, 8.554], [1.361, 2.786, 6.721], [5.232, 9.593, 7.832], [8.814, 5.087, 7.976], [5.274, 4.825, 2.866], [6.615, 10.39, 10.603], [0.52, 8.185, 10.902], [9.303, 7.638, 8.044], [8.61, 0.596, 5.632], [5.801, 2.051, 2.562], [6.082, 8.08, 9.774], [11.318, 5.983, 8.273], [9.652, 0.791, 10.944], [7.325, 1.261, 9.909], [4.522, 0.584, 3.982], [10.014, 4.926, 5.692], [5.926, 6.298, 0.818], [4.329, 7.146, 8.105], [10.495, 3.088, 7.57], [2.652, 4.943, 3.445], [2.181, 8.246, 8.751], [10.626, 11.035, 1.309], [2.952, 7.568, 0.122], [8.762, 3.398, 10.504], [4.931, 9.073, 0.236], [0.901, 3.697, 9.01], [11.004, 4.327, 3.468], [8.556, 5.374, 0.895], [7.391, 8.375, 0.326], [6.801, 0.132, 7.389], [10.583, 2.241, 2.079], [11.434, 11.364, 3.845], [0.351, 1.443, 0.131], [0.915, 9.199, 2.686], [7.916, 7.306, 2.842]], "P": [[2.344, 9.031, 3.135], [0.459, 2.726, 7.859], [5.251, 1.888, 3.964], [10.972, 0.195, 0.01], [6.309, 8.939, 11.017], [3.356, 9.01, 0.308], [0.38, 0.726, 4.936], [2.802, 7.299, 7.765]], "Si": [[10.381, 2.86, 3.534], [5.092, 5.008, 1.226], [9.387, 4.074, 6.878], [8.437, 1.882, 10.922], [8.296, 8.093, 6.837], [0.084, 2.852, 0.968], [11.206, 11.474, 7.882], [1.098, 5.323, 8.931], [6.017, 0.398, 10.312], [11.026, 5.547, 4.56], [5.254, 11.199, 7.65], [1.342, 6.954, 11.493], [8.054, 2.051, 5.214], [8.329, 11.267, 6.991], [5.62, 8.098, 8.18], [9.098, 7.761, 3.808], [9.424, 4.708, 11.282], [6.155, 2.199, 0.991], [9.761, 6.215, 8.662], [4.148, 4.655, 4.01]]}}, "run_times": ["melt and quench on the learned potential PET-MAD-S 1.6 (with VASP's single points, to correct its pressure), 6 runs (102 to 103 atoms): 6,797 to 8,279 s each on 4 vCPUs (AMD EPYC).", "r²SCAN+rVV10 relaxation in VASP, 6 runs (102 to 103 atoms): 460 to 2,271 s each on 16 vCPUs (AMD EPYC).", "r²SCAN response to a field in VASP, 4 runs (102 atoms): 757 to 1,692 s each on 16 vCPUs (AMD EPYC, Intel Xeon).", "r²SCAN response to a field in VASP (again, by damped steps, as the Born charges had missed their sum rule), 3 runs (102 atoms): 1,969 to 2,208 s each on 16 vCPUs (AMD EPYC).", "r²SCAN+rVV10 force constants in VASP, 4 runs (102 atoms): 463 to 754 s each on 16 vCPUs (AMD EPYC, Intel Xeon).", "r²SCAN+rVV10 elastic constants in VASP, 5 runs (102 to 103 atoms): 759 to 1,097 s each on 16 vCPUs (AMD EPYC, Intel Xeon).", "HSE06 levels in VASP, 4 runs (102 atoms): 122 to 173 s each on 16 vCPUs (AMD EPYC).", "r²SCAN optical spectrum in VASP, 4 runs (102 atoms): 389 to 871 s each on 16 vCPUs (AMD EPYC, Intel Xeon).", "r²SCAN response to a field in VASP (again, by damped steps, as the Born charges had missed their sum rule), with no result: 2,477 s on 16 vCPUs (AMD EPYC).", "r²SCAN+rVV10 elastic constants in VASP, with no result: 684 s on 16 vCPUs (Intel Xeon)."]}